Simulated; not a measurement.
{"formula": "BaSrCaBr6", "space_group": "P-31c", "property": "Bader charges", "method": {"name": "r²SCAN+rVV10, with Bader's analysis of the density", "program": "our DFT code", "known_error": "In our tests on over 100 crystals, our DFT code's and VASP's mean charges of an element differed by 0.01 e in the median, and by about 0.3 e at most, in perchlorates, where our DFT code's match a calculation with all the electrons."}, "notes": ["A Bader charge is not an oxidation state: in a salt it's usually smaller, and in an alloy it also counts how the atoms share the space.", "Our own script averages the atoms' charges, and gives any maximum of the density on a bond between two like atoms of a non-metal or metalloid to those atoms.", "The remaining notes are on the crystal's structure and ground state.", "The gap of a halide in r²SCAN+rVV10 is typically 25 to 35% too narrow, by our tests."], "values": {"mean_charges_e": {"Ba": 1.6, "Sr": 1.59, "Ca": 1.57, "Br": -0.79}, "mean_basin_volumes_Å3": {"Ba": 29.1, "Sr": 19.4, "Ca": 13.7, "Br": 44.8}}, "structure": {"cell": {"a": 7.603, "c": 13.51}, "sites": [["Ba", "2b", 0, 0, 0], ["Sr", "2c", "1/3", "2/3", 0.25], ["Ca", "2d", "2/3", "1/3", 0.25], ["Br", "12i", 0.0146, 0.3636, 0.6279]], "relaxed_in": "r²SCAN+rVV10", "starting_structure": "a calculated one from the Alexandria database"}, "ground_state": {"method": "r²SCAN+rVV10", "program": "our DFT code", "energy_above_hull_meV_per_atom": 64, "magnetic_order": "none"}, "notes_on_the_results": {"notes": ["The basins leave out 2% of the cell, where the density is under 0.001 electrons per bohr³."]}, "run_times": {"this_property": ["Our DFT code, r²SCAN+rVV10 single point with Bader charges (18 atoms, 75 k-points): 10 s on 16 vCPUs (AMD EPYC)."]}}